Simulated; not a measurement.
{"formula": "HfCr3Ge2", "space_group": "P6_3/mmc", "property": "magnetic ground state among collinear orders", "method": {"name": "r²SCAN", "program": "dft", "known_error": "On metals of V to Ni other than oxides and halides in our tests, it told rightly whether a magnet has a net moment or is an antiferromagnet in 82 of 96, made strong magnets' net moments 14% too large on average, and gave moments to 13 of 22 that have no magnetic order. Its competing phases and elements may have used any of our builds. Put on one zero, their energies agreed within 0.13 meV per atom in nine of ten, but about one magnetic run in fifty ended in another state."}, "notes": ["The moments are spins alone, and a site's is that within a sphere whose radius is about 0.4 of its atom's shortest bond.", "A label such as Cr1 counts that element's sites, in the structure's order.", "The values with spin–orbit coupling rest on a further run, with no atom moved and the spins started along c. All the others leave it out.", "r²SCAN puts the magnetic metals Cr, Fe and Co too low in energy beside many of their compounds, so one that has been made can seem unstable, most of all where that element is among its competing phases.", "r²SCAN can give a metal moments that are too large, or that the real one lacks, and can choose the wrong order.", "r²SCAN's large moments on Cr made several metals' volumes over 5% too large in our tests."], "caution": "Some of these results are doubtful; see the notes after them.", "structure": {"cell": {"a": 4.103, "c": 12.675}, "sites": [["Hf", "2b", 0, 0, 0.25], ["Cr", "2a", 0, 0, 0], ["Cr", "4f", "1/3", "2/3", 0.0718], ["Ge", "4f", "1/3", "2/3", 0.6314]], "relaxed_in": "r²SCAN", "starting_structure": "a guess, made by putting other elements into a known structure and scaling its cell"}, "values": {"magnetic_order": "ferrimagnetic", "kind_of_order_is_decided_in_this_method": true, "net_moment_μB_per_formula_unit": 2.0, "magnetisation_T": 0.25, "site_moments_μB": {"Hf": -0.13, "Cr1": -2.68, "Cr2": 2.41, "Ge": -0.06}, "spin_polarisation_at_fermi_level_percent": -99, "whole_band_gap_of_the_insulating_spin_eV": 0.26, "with_spin_orbit": {"sizes_of_spin_moments_μB": {"Cr": {"from": 2.41, "to": 2.69}}, "net_spin_moment_μB_per_formula_unit": 2.01}, "without_it_on_the_same_k_points": {"sizes_of_spin_moments_μB": {"Cr": {"from": 2.41, "to": 2.69}}, "net_spin_moment_μB_per_formula_unit": 2.0}, "list_of_orders": [{"order": "the ground state's order (spins opposed in all of the Cr1–Cr2 pairs at 2.54 Å, none of the Cr2–Cr2 pairs at 4.52 Å and all of the Cr1–Cr2 pairs at 5.92 Å)", "energy_meV_per_magnetic_atom": 0}, {"order": "spins opposed in all of the Cr1–Cr2 pairs at 2.54 Å, all of the Cr2–Cr2 pairs at 4.52 Å and none of the Cr1–Cr2 pairs at 5.92 Å", "energy_meV_per_magnetic_atom": 47}, {"order": "spins opposed in 3/4 of the Cr1–Cr2 pairs at 2.54 Å, half of the Cr2–Cr2 pairs at 4.52 Å and 3/4 of the Cr1–Cr2 pairs at 5.92 Å", "energy_meV_per_magnetic_atom": 144}]}, "ground_state": {"method": "r²SCAN", "program": "dft", "energy_above_hull_meV_per_atom": 102}, "notes_on_the_results": {"notes": ["By their coarse meshes of k-points, the list's energies can be several meV off.", "The polarisation is averaged over about 0.1 eV, and is negative since it favours the minority spin.", "Spins are opposed in all of the Cr1–Cr2 pairs at 2.54 Å and in none of the Cr2–Cr2 pairs at 2.99 Å.", "This is the lowest state found from 19 collinear starts. The list's distances and energies, per Cr, are from rougher runs with fewer k-points, on the structure relaxed from parallel spins. Some spins of a parallel start turned over by themselves, so there is no relaxed parallel state to compare with. The list leaves out further states, from +154 up.", "It is a half-metal, with its gap in the majority spin."]}}